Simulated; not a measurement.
{"formula": "TlTmS2", "space_group": "R-3m", "property": "relaxed structure and formation energy", "method": {"name": "r²SCAN+rVV10", "program": "our DFT code", "known_error": "On compounds with a large volume per atom in our tests, it missed measured formation enthalpies by 0.06 eV per atom and volumes by 1.7% on average. Its competing phases and elements may have used one too. Put on one zero, their energies agreed within 0.13 meV per atom in nine of ten, but about one magnetic run in fifty ended in another state."}, "notes": ["A learned potential took the relaxation's first steps, and DFT finished it. No distortion of lower symmetry was looked for, except any that an order of spins or orbitals brings, so the crystal may be unstable against one.", "The values with spin–orbit coupling rest on a further run, with no atom moved. All the others leave it out. In our tests on six compounds, our DFT code and VASP differed by 0.01 eV per atom on average in the coupling's effect on the formation energy.", "The hull is built from a list of measured and predicted phases of these elements, in the same method. Most of those were relaxed by a learned potential and then loosely by DFT, which in a few left the potential's cell as it was.", "Our list of phases has no other structure of this formula, so none was compared.", "Tm is calculated as trivalent, with its 4f electrons held in the core, so their moment and levels are left out. Its PAW file is pslibrary's, regenerated with an added f projector that was set by agreement with VASP.", "The gap in r²SCAN+rVV10 is typically 20 to 30% too narrow, by our tests.", "With spin–orbit coupling a gap in r²SCAN+rVV10 is usually too narrow, so it needn't be nearer the real one than the gap without.", "Its values with spin–orbit coupling are our DFT code's without it, plus the changes that VASP finds in r²SCAN, since our DFT code can't add it with our PAW files that hold 4f electrons in the core."], "values": {"formation_energy_eV_per_atom": -1.737, "energy_above_hull_meV_per_atom": 0, "band_gap_eV": 1.53, "gap_is_direct": false, "least_direct_gap_eV": 2.93, "density_g_per_cm3": 7.29, "volume_Å3_per_atom": 24.9, "magnetic_order_without_4f_moments": "none", "formation_energy_with_spin_orbit_eV_per_atom": -1.701, "band_gap_with_spin_orbit_eV": 1.41, "least_direct_gap_with_spin_orbit_eV": 2.77, "dimensions_of_bonding": 3, "is_polar": false, "nearest_neighbours_Å": {"Tm–S": 2.7, "Tl–S": 3.2}, "neighbours": {"Tl": "6 S at 3.20 Å [TlS₆ octahedron, angles 76 to 104°]", "Tm": "6 S at 2.70 Å [TmS₆ octahedron, angles 87 to 93°]", "S": "3 Tm at 2.70 Å and 3 Tl at 3.20 Å"}, "shortest_distances_of_other_pairs_Å": {"Tl–Tl": 3.92, "Tm–Tm": 3.92}, "lowest_mixture_of_other_formulas": [{"formula": "Tl3TmS3", "space_group": "P2_1/m", "share_of_atoms": 0.583, "formation_energy_eV_per_atom": -1.18, "structure_is_from": "Alexandria"}, {"formula": "Tm2S3", "space_group": "Ia-3", "share_of_atoms": 0.417, "formation_energy_eV_per_atom": -2.406, "structure_is_from": "the Materials Project"}], "energy_above_that_mixture_meV_per_atom": -46}, "structure": {"cell": {"a": 3.925, "c": 22.396}, "sites": [["Tl", "3a", 0, 0, 0], ["Tm", "3b", 0, 0, 0.5], ["S", "6c", 0, 0, 0.2323]], "relaxed_in": "r²SCAN+rVV10", "before_relaxation": {"source": "a calculated one from the Materials Project", "space_group": "R-3m", "cell": {"a": 3.953, "c": 22.494}, "sites": [["Tl", "3a", 0, 0, 0], ["Tm", "3b", 0, 0, 0.5], ["S", "6c", 0, 0, 0.2318]]}}, "notes_on_the_results": {"notes": ["The formation energy is relative to hcp Tl, hcp Tm (with weak ferromagnetic 5d moments in r²SCAN+rVV10; another order or stacking of that metal may lie slightly lower) and orthorhombic S₈.", "The relaxed crystal is itself among the listed phases, one from the Materials Project, and the Materials Project or the COD lists a sample in its space group.", "Formation energies here have false steps from one lanthanide to the next. The energy above the hull mostly cancels these steps. These calculations overstate the lanthanides' contraction. In our r²SCAN tests against measured cells, insulators' volumes were typically 2% too large with Pr or Nd and 1 to 2% too small with Dy to Tm, against 0.5% too large with Y, La or Lu.", "No moments survive from a start with parallel spins.", "The band gap is indirect, from the zone-boundary point k = (0, 0, 1.5) to the zone-boundary point k = (0, 0.5, 1). The least direct gap lies at the zone-boundary point k = (0.5, 0, 0.5). Here k is in the reciprocal axes of the conventional cell.", "In VASP's r²SCAN, the gap with spin–orbit coupling is 1.46 eV, against 1.58 eV without it. Its band edges weren't searched for again with spin–orbit coupling, so its gap with that may be too wide."]}, "run_times": {"relaxation_and_ground_state": ["The learned potential PET-OMat, first guess at the structure, which DFT may not use (4 atoms): 8 s on 4 vCPUs (AMD EPYC).", "Our DFT code, r²SCAN+rVV10 single point (4 atoms, 100 k-points, spin-polarised): 5 s on 4 vCPUs (AMD EPYC).", "Our DFT code, r²SCAN+rVV10 relaxation, 2 runs (4 atoms): 6 s (400 k-points, 2 steps) and 8 s (100 k-points, 5 steps) on 4 vCPUs (AMD EPYC).", "Our DFT code, r²SCAN+rVV10 single point with band energies, 3 runs (4 atoms, 100 k-points): from 7 s (bands at 49 k-points) to 8 s (bands at 80 k-points) on 4 vCPUs (AMD EPYC), summing to 22 s."]}}